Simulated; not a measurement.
{"formula": "Na2HgZrSe4", "space_group": "P2/m", "property": "effective masses", "method": {"name": "r²SCAN+rVV10 without spin–orbit coupling or phonons, as the bare bands' conductivity masses, averaged over each edge's carriers at 300 K", "program": "The DFT code and BoltzTraP2 26.3.1"}, "notes": ["A carrier's mass is the harmonic mean over directions.", "The distance to the next band is the least at one k-point, among the states within 0.1 eV of the edge.", "Spin–orbit coupling on its heavy atoms can change the masses markedly.", "Coordinates of k are in the reciprocal axes of the conventional cell.", "The remaining notes are on the crystal's structure and ground state.", "Without spin–orbit coupling, a narrow gap in r²SCAN+rVV10 of a compound of Sb, Te, Hg or Tl can be too wide as well as too narrow."], "caution": "Some of these results are doubtful; see the notes after them.", "structure": {"cell": {"a": 7.212, "b": 3.944, "c": 7.238, "beta": 111.14}, "sites": [["Na", "1a", 0, 0, 0], ["Na", "1e", 0.5, 0.5, 0], ["Hg", "1f", 0, 0.5, 0.5], ["Zr", "1g", 0.5, 0, 0.5], ["Se", "2m", 0.2526, 0, 0.7117], ["Se", "2n", 0.2829, 0.5, 0.2626]], "relaxed_in": "r²SCAN+rVV10", "starting_structure": "a calculated one from the Alexandria database"}, "values": {"electron_mass_mₑ": 0.62, "electron_masses_by_direction_mₑ": {"along b": 0.3, "at 14° from [101]": 0.86, "at 14° from [10−1]": 3.1}, "electron_density_of_states_mass_mₑ": 1.5, "effective_density_of_conduction_states_at_300_K_per_cm3": 4.6e+19, "conduction_bottom_at": "Γ", "distance_to_the_next_conduction_band_eV": 0.48, "hole_mass_mₑ": 0.52, "hole_masses_by_direction_mₑ": {"along b": 0.23, "along a": 0.72, "normal to the ab plane": 22}, "hole_density_of_states_mass_mₑ": 1.1, "effective_density_of_valence_states_at_300_K_per_cm3": 3.1e+19, "valence_top_at": "zone-boundary point k = (0.5, 0, 0)", "distance_to_the_next_valence_band_eV": 0.77}, "ground_state": {"method": "r²SCAN+rVV10", "program": "dft", "energy_above_hull_meV_per_atom": 72, "magnetic_order": "none"}, "notes_on_the_results": {"notes": ["The gap of these bands, 0.52 eV, is well under HSE06's with spin–orbit coupling, 0.87, so a light band's mass is probably too light."], "on_the_method": {"known_error": "These bands' gap is far from HSE06's, which our tests don't cover, and a light band's mass can then be off by a factor of two or more."}}, "run_times": {"this_property": ["r²SCAN+rVV10 single point with band energies, 5 runs (8 atoms, 120 k-points): from 4 s (bands at 84 k-points) to 7 s (bands at 320 k-points) on 16 vCPUs (AMD EPYC), summing to 31 s.", "BoltzTraP2, band interpolation and Boltzmann transport (8 atoms, 2 bands, 588 irreducible k-points): 5 s on 4 vCPUs (AMD EPYC).", "Together these used 8.6 vCPU-minutes."]}}